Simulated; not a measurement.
{"formula": "NaBr", "space_group": "Fm-3m", "property": "an insulator's gap by self-consistent GW, with excitons in the screening", "method": {"name": "QSGW with the vertex, starting from the crystal as relaxed in r²SCAN+rVV10", "program": "VASP 6.6.1; our DFT code", "as_run": ["QSGW with the vertex, by VASP on top of our DFT code's G₀W₀, on the structure that r²SCAN+rVV10 relaxed in our DFT code, without spin–orbit coupling or phonons. Starting from HSE06, the levels and orbitals are iterated in both G and the screening, first plainly and then with the attraction between electrons and holes in the screening."], "by_quantity": ["band gap, least direct gap: QSGW with the vertex"], "in_general": "Quasiparticle self-consistent GW, with a vertex that adds the attraction between electrons and holes to its screening, and so removes most of plain QSGW's excess. A like method missed measured gaps by 0.3 eV on average over 101 crystals (Großmann and colleagues, 2025). Spin–orbit coupling and phonons, which both narrow gaps, are left out. Our DFT code calculates the first step and VASP the further cycles. Our own scripts extrapolate the first step in plane waves and k-points, add the cycles' change, corrected for their coarse mesh, and interpolate onto denser bands.", "caveats": ["The vertex's step is from 27 k-points, with 7 filled bands and 52 empty ones. The numerical error is about ±0.19 eV, its largest part from the vertex's bands and cycles."]}, "notes": ["QSGW with the vertex, by VASP on top of our DFT code's G₀W₀, on the structure that r²SCAN+rVV10 relaxed in our DFT code, without spin–orbit coupling or phonons. Starting from HSE06, the levels and orbitals are iterated in both G and the screening, first plainly and then with the attraction between electrons and holes in the screening.", "The attraction between electrons and holes makes the electrons screen more strongly, and that is what narrows the gap."], "structure": {"cell": {"a": 5.897}, "sites": [["Na", "4a", 0, 0, 0], ["Br", "4b", 0.5, 0.5, 0.5]], "relaxed_in": "r²SCAN+rVV10", "starting_structure": "a measured one from the Crystallography Open Database"}, "values": {"band_gap_by_QSGW_with_the_vertex_in_eV": 7.4, "least_direct_gap_by_QSGW_with_the_vertex_in_eV": 7.4}, "notes_on_the_results": {"notes": ["Band gap by QSGW with the vertex: 7.40 eV, direct, at Γ.", "Between the two edge states HSE06 gives a gap of 5.50 eV, one step of GW from it gives 7.48, QSGW gives 8.28 and QSGW with the vertex gives 7.40."], "on_the_method": {"uncertainty_of_the_calculation": {"band gap": "0.19 eV"}}}, "run_times": {"this_calculation": ["Our DFT code, G₀W₀@HSE06 quasiparticle energies with their ground state, 2 runs (2 atoms, 124 bands, 100 eV screening cutoff): 17 s (4×4×4 k-mesh) and 34 s (128 k-points) on 4 vCPUs (Intel Xeon).", "Our DFT code, G₀W₀@r²SCAN quasiparticle energies with their ground state, 4 runs (2 atoms, 2×2×2 k-mesh): from 2 s (124 bands, 100 eV screening cutoff) to 3.5 min (1,724 bands, 600 eV screening cutoff) on 4 vCPUs (Intel Xeon), summing to 5.8 min.", "Our DFT code, r²SCAN+rVV10 single point with band energies (2 atoms, 6×6×6 k-mesh, bands at 3 k-points): 1 s on 4 vCPUs (Intel Xeon)."]}}